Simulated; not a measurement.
{"subject": "A step of wet etching: the Si–N bond of SiF₃–NHSi(OH)₃, attacked in water by water, with 3 further water molecules", "context": "The cluster is a free molecule that stands for one site of silicon nitride, with no lattice to hold it. The etchant is met in rinses and every aqueous bath. Clusters and etchants are crossed systematically, so this needn't be a workable etch, and one step's rate isn't a film's etch rate.", "cluster_smiles": "O[Si](O)(O)[NH:2][Si:1](F)(F)F", "etchant_smiles": "[OH2:3]", "numbered_atoms": "1 is the centre, 2 leaves it, and 3 or an atom like it attacks. Protons on N, O, S and halogens are free to move, so the names are of the starting forms.", "total_charge": 0, "method": {"search": "A learned potential (OrbMol-v2), with a correction for the solvent that we fitted to DFT, searched at random for the complexes, intermediates and saddles, with protons passing directly or by way of the other molecules. It kept only paths on which the named etchant breaks the named bond, though a water may bind the centre too, and which leave the cluster's other bonds whole. So an attack by another of the molecules, on another bond or on a capping group may be faster. Most of that search ran on a quicker network that we taught to copy the potential, which then refined the lowest. All structures are closed shells, so no path by way of radicals, or of the solid's own electrons and holes, was searched.", "structures_and_vibrations": "B3LYP-D4 in PySCF, in a C-PCM continuum of water with SMD's radii (but at least 2 Å for metals), then converged the lowest candidates, followed each saddle downhill to both its ends by relaxations in short steps, and gave the vibrations, by differences of its forces. Its basis is def2-SVP on H to F, and def2-TZVP on heavier atoms without the main groups' f functions, with diffuse functions on N, chalcogens and halogens. Every structure, vibration and energy here is from DFT or beyond. ", "energies": "Final energies are single points by PySCF, in the def2-TZVPD basis with density fitting, in SMD's continuum of water at 25 °C, with SMD18's radii for Br and I and at least 2 Å for each metal. Elements past Kr have def2's scalar-relativistic core potentials, and there is no other relativity, no spin–orbit coupling and no counterpoise correction. The second continuum is C-PCM, with 1.2 times the van der Waals radii (1.32 Å for H, and at least 2.4 Å for metals) and no surface tensions. The values in a vacuum are on the same structures. There most ions with two or more negative charges don't bind their last electrons, which only the basis holds in. CCSD(T) is a composite estimate of its basis limit in a vacuum, with ωB97M-V's solvation energy added: Hartree–Fock in quadruple zeta, MP2's correlation extrapolated from triple and quadruple zeta (both by PySCF), and Psi4's DLPNO-CCSD(T) less its local MP2 in triple zeta, with its normal cut-offs, but for a tight one on pairs and looser ones on triples. The bases are jun-cc-pV(n+d)Z for H, B to F and Al to Cl, cc-pwCVnZ for the d block, and aug-cc-pwCVnZ less its highest diffuse shell for the heavier p block, with core potentials from Cu on. The d block's outer cores and the heavier p block's d shells are correlated, and other cores are frozen. On 14 small reactions of ours, the local approximation was 0.014 eV (0.6% of their mean size) from canonical CCSD(T) on average, and at most 0.04 eV (3%), and bound every complex a little too weakly.", "charges_and_bond_orders": "Charges, Wiberg's bond orders (both in intrinsic atomic orbitals) and frontier levels are ωB97M-V's in SMD. Atoms are numbered by their lines in that point's own structure, and angles are in degrees.", "free_energies": "A free energy adds to each method's energy the zero-point and thermal terms of a rigid rotor and harmonic oscillator, with Grimme's free-rotor entropy for soft modes, at 1 mol/L. Each state is the lowest arrangement that was found for it, with no symmetry number or entropy of conformers, so values are for one bond. Changes of conformer and of hydrogen bonds, the moves of protons away from an intermediate's centre or within the reactants' and products' complexes, and a metal's uptake of water are all taken to be fast.", "barriers_and_rates": "The barrier is the largest rise in free energy along the path, from the separate reactants, their complex, or any intermediate that is reached before that rise's top. B3LYP-D4, with estimated thermal terms, judges which minima off the path are so reached. But where such a minimum seemed deep enough to raise the barrier, and its way in lay within about 30 kJ/mol of that top, ωB97M-V at 25 °C settles it for all methods. Every method's barrier is along the path that is lowest by ωB97M-V, which needn't be its own lowest. Rates are Eyring's, with no tunnelling or recrossing. The continuum is that of pure water at 25 °C at every temperature, which is a rough stand-in for a hot or concentrated bath, and its own entropy is counted in the energy. Bringing molecules together costs a gas's entropy here, so a barrier from the separate reactants probably grows too fast with temperature, by roughly 15 kJ/mol in 100 K, and these rates give no reliable activation energy."}, "known_errors": "These calculations missed their check against measurements, in every method. On 31 measured rates of molecules in water, ωB97M-V's barriers are 13 kJ/mol (17%) off on average, which is over a hundredfold in rate. It orders 49 of 53 clearly different pairs of molecules' rates rightly, but its differences are about as far off as the measured ones are large. Against 19 etch rates of Si, Ge and their compounds, each taken as one site's barrier, it's 27 kJ/mol (30%) off, and orders only 16 of 21 clear pairs rightly, so it doesn't predict selectivities. Its 22 activation energies are 30 kJ/mol (51%) too low on average. No molecule tested an oxidation, fluoride's attack on Si, or any bond of Si or Ge but Si–O, and nothing tested HfO₂, ZrO₂, a low-k film or any III–V compound but AlN. For Si–N bonds, ωB97M-V's barriers are 38 kJ/mol (40%) too low on average against six etch rates of silicon nitride, and they wrongly make it faster than silica in dilute HF. In our own tests, three new searches in place of the one, with an earlier and less thorough way of following them up, moved 102 barriers by 4 kJ/mol (6%) on average, 13 of them by over 10, and by at most 26. Converging and vibrating the structures again in a triple-zeta basis on every atom moved 21 smaller cases' barriers by 1.2 kJ/mol (1.4%) on average, and by at most 4. The forces leave out the grid's response. Adding it, on a finer grid, moved 34 structures' free energies by 0.3 kJ/mol on average (0.4% of a typical barrier), and by at most 3.", "separate_reactants": {"about": "The zero of every level is the cluster alone at 1 mol/L, and the etchant together with its waters at 13.8 mol/L, which is pure water's 55.3 shared among such clusters, each in the continuum.", "cluster": {"centre": "Si6", "centre's_charge": 2.09, "centre's_neighbours": [{"atoms": "Si6–N5", "group": "NH(Si), which leaves", "length_ang": 1.672, "bond_order": 0.84, "charge": -1.24, "hydrogen_bonds_accepted": 0}, {"atoms": "Si6–F7", "group": "F", "length_ang": 1.592, "bond_order": 0.65, "charge": -0.57, "hydrogen_bonds_accepted": 0, "angle_from_the_leaving_atom": 115}, {"atoms": "Si6–F8", "group": "F", "length_ang": 1.592, "bond_order": 0.65, "charge": -0.57, "hydrogen_bonds_accepted": 0, "angle_from_the_leaving_atom": 114}, {"atoms": "Si6–F9", "group": "F", "length_ang": 1.59, "bond_order": 0.66, "charge": -0.57, "hydrogen_bonds_accepted": 0, "angle_from_the_leaving_atom": 110}], "highest_filled_eV": -10.99, "lowest_empty_eV": 0.519}, "etchant_with_its_waters": {"molecules": "4 H₂O", "highest_filled_eV": -11.552}}, "mechanism": "associative: the centre takes a new group, and the bond breaks afterwards", "lowest_path_found": [{"point": "the reactants' complex", "molecules": "Si₂H₄NO₃F₃ + 4 H₂O", "free_energy_at_25_C_kJ_per_mol": {"ωB97M-V": 5.6, "PBE0-D3(BJ)": 1.0, "r²SCAN-D4": -0.3, "LC-ωPBE-D3(BJ)": 5.8, "ωB97M-V in C-PCM": 8.7}, "energy_without_thermal_terms_by_ωB97M-V_kJ_per_mol": -44.5, "centre": "Si6", "centre's_charge": 2.08, "centre's_neighbours": [{"atoms": "Si6–N5", "group": "NH(Si), which leaves", "length_ang": 1.667, "bond_order": 0.86, "charge": -1.24, "hydrogen_bonds_accepted": 0}, {"atoms": "Si6–F7", "group": "F", "length_ang": 1.595, "bond_order": 0.65, "charge": -0.57, "hydrogen_bonds_accepted": 0, "angle_from_the_leaving_atom": 115}, {"atoms": "Si6–F8", "group": "F", "length_ang": 1.594, "bond_order": 0.65, "charge": -0.57, "hydrogen_bonds_accepted": 0, "angle_from_the_leaving_atom": 115}, {"atoms": "Si6–F9", "group": "F", "length_ang": 1.592, "bond_order": 0.66, "charge": -0.57, "hydrogen_bonds_accepted": 0, "angle_from_the_leaving_atom": 111}], "imaginary_modes_counted_as_real_per_cm": ["30i"]}, {"point": "saddle 1", "what": "Between the two ends of its descents, Si6–O10 forms.", "unstable_mode_per_cm": "40i", "that_mode_mostly_changes": ["Si6–O10"], "free_energy_at_25_C_kJ_per_mol": {"ωB97M-V": 17.9, "PBE0-D3(BJ)": 16.7, "r²SCAN-D4": 15.9, "LC-ωPBE-D3(BJ)": 20.0, "ωB97M-V in C-PCM": 21.6}, "energy_without_thermal_terms_by_ωB97M-V_kJ_per_mol": -33.8, "centre": "Si6", "centre's_charge": 2.07, "centre's_neighbours": [{"atoms": "Si6–N5", "group": "NH(Si), which leaves", "length_ang": 1.666, "bond_order": 0.85, "charge": -1.24, "hydrogen_bonds_accepted": 0}, {"atoms": "Si6–F7", "group": "F", "length_ang": 1.593, "bond_order": 0.65, "charge": -0.57, "hydrogen_bonds_accepted": 0, "angle_from_the_leaving_atom": 111}, {"atoms": "Si6–F8", "group": "F", "length_ang": 1.593, "bond_order": 0.65, "charge": -0.57, "hydrogen_bonds_accepted": 0, "angle_from_the_leaving_atom": 114}, {"atoms": "Si6–F9", "group": "F", "length_ang": 1.596, "bond_order": 0.65, "charge": -0.57, "hydrogen_bonds_accepted": 0, "angle_from_the_leaving_atom": 116}, {"atoms": "Si6–O10", "group": "OH₂", "length_ang": 3.236, "bond_order": 0, "charge": -0.82, "hydrogen_bonds_accepted": 1, "angle_from_the_leaving_atom": 66}]}, {"point": "intermediate 1", "what": "an adduct", "molecules": "Si₂H₆NO₄F₃ + 3 H₂O", "free_energy_at_25_C_kJ_per_mol": {"ωB97M-V": 2.7, "PBE0-D3(BJ)": 1.9, "r²SCAN-D4": -4.5, "LC-ωPBE-D3(BJ)": -0.4, "ωB97M-V in C-PCM": 7.9}, "energy_without_thermal_terms_by_ωB97M-V_kJ_per_mol": -48.5, "centre": "Si6", "centre's_charge": 1.99, "centre's_neighbours": [{"atoms": "Si6–N5", "group": "NH(Si), which leaves", "length_ang": 1.719, "bond_order": 0.76, "charge": -1.22, "hydrogen_bonds_accepted": 0}, {"atoms": "Si6–F7", "group": "F", "length_ang": 1.638, "bond_order": 0.6, "charge": -0.6, "hydrogen_bonds_accepted": 0, "angle_from_the_leaving_atom": 122}, {"atoms": "Si6–F8", "group": "F", "length_ang": 1.687, "bond_order": 0.52, "charge": -0.65, "hydrogen_bonds_accepted": 0, "angle_from_the_leaving_atom": 93}, {"atoms": "Si6–F9", "group": "F", "length_ang": 1.702, "bond_order": 0.49, "charge": -0.64, "hydrogen_bonds_accepted": 0, "angle_from_the_leaving_atom": 92}, {"atoms": "Si6–O11", "group": "OH₂", "length_ang": 1.73, "bond_order": 0.56, "charge": -0.73, "hydrogen_bonds_accepted": 0, "angle_from_the_leaving_atom": 123}]}, {"point": "saddle 2", "what": "Between the two ends of its descents, H24 moves from O11 to O13.", "unstable_mode_per_cm": "368i", "that_mode_mostly_changes": ["O11–H24", "O13–H24"], "free_energy_at_25_C_kJ_per_mol": {"ωB97M-V": 4.3, "PBE0-D3(BJ)": 0.9, "r²SCAN-D4": -6.7, "LC-ωPBE-D3(BJ)": -0.5, "ωB97M-V in C-PCM": 11.6}, "energy_without_thermal_terms_by_ωB97M-V_kJ_per_mol": -42.9, "note": "By ωB97M-V, with the thermal terms, it lies under a neighbouring minimum, and so is no barrier from that side.", "centre": "Si6", "centre's_charge": 1.97, "centre's_neighbours": [{"atoms": "Si6–N5", "group": "NH(Si), which leaves", "length_ang": 1.728, "bond_order": 0.75, "charge": -1.22, "hydrogen_bonds_accepted": 0}, {"atoms": "Si6–F7", "group": "F", "length_ang": 1.643, "bond_order": 0.59, "charge": -0.6, "hydrogen_bonds_accepted": 0, "angle_from_the_leaving_atom": 121}, {"atoms": "Si6–F8", "group": "F", "length_ang": 1.697, "bond_order": 0.51, "charge": -0.65, "hydrogen_bonds_accepted": 0, "angle_from_the_leaving_atom": 93}, {"atoms": "Si6–F9", "group": "F", "length_ang": 1.717, "bond_order": 0.47, "charge": -0.64, "hydrogen_bonds_accepted": 0, "angle_from_the_leaving_atom": 91}, {"atoms": "Si6–O11", "group": "OH", "length_ang": 1.699, "bond_order": 0.62, "charge": -0.8, "hydrogen_bonds_accepted": 1, "angle_from_the_leaving_atom": 123}], "other_changing_bonds": [{"atoms": "O11–H24", "length_ang": 1.247, "bond_order": 0.37}, {"atoms": "O13–H24", "length_ang": 1.168, "bond_order": 0.46}]}, {"point": "intermediate 2", "what": "an adduct", "molecules": "Si₂H₅NO₄F₃⁻ + H₃O⁺ + 2 H₂O", "free_energy_at_25_C_kJ_per_mol": {"ωB97M-V": 9.3, "PBE0-D3(BJ)": 7.1, "r²SCAN-D4": -0.2, "LC-ωPBE-D3(BJ)": 8.4, "ωB97M-V in C-PCM": 20.8}, "energy_without_thermal_terms_by_ωB97M-V_kJ_per_mol": -58.9, "centre": "Si6", "centre's_charge": 1.97, "centre's_neighbours": [{"atoms": "Si6–N5", "group": "NH(Si), which leaves", "length_ang": 1.726, "bond_order": 0.75, "charge": -1.22, "hydrogen_bonds_accepted": 0}, {"atoms": "Si6–F7", "group": "F", "length_ang": 1.643, "bond_order": 0.59, "charge": -0.6, "hydrogen_bonds_accepted": 0, "angle_from_the_leaving_atom": 121}, {"atoms": "Si6–F8", "group": "F", "length_ang": 1.707, "bond_order": 0.5, "charge": -0.66, "hydrogen_bonds_accepted": 0, "angle_from_the_leaving_atom": 92}, {"atoms": "Si6–F9", "group": "F", "length_ang": 1.722, "bond_order": 0.46, "charge": -0.62, "hydrogen_bonds_accepted": 1, "angle_from_the_leaving_atom": 91}, {"atoms": "Si6–O11", "group": "OH", "length_ang": 1.698, "bond_order": 0.64, "charge": -0.86, "hydrogen_bonds_accepted": 1, "angle_from_the_leaving_atom": 123}]}, {"point": "saddle 3", "what": "Between the two ends of its descents, H19 moves from O10 to N5.", "unstable_mode_per_cm": "962i", "that_mode_mostly_changes": ["N5–H19", "O10–H19"], "free_energy_at_25_C_kJ_per_mol": {"ωB97M-V": 16.8, "PBE0-D3(BJ)": 9.9, "r²SCAN-D4": 2.6, "LC-ωPBE-D3(BJ)": 11.3, "ωB97M-V in C-PCM": 25.9}, "energy_without_thermal_terms_by_ωB97M-V_kJ_per_mol": -40.4, "centre": "Si6", "centre's_charge": 1.99, "centre's_neighbours": [{"atoms": "Si6–N5", "group": "NH(Si), which leaves", "length_ang": 1.803, "bond_order": 0.61, "charge": -1.11, "hydrogen_bonds_accepted": 1}, {"atoms": "Si6–F7", "group": "F", "length_ang": 1.711, "bond_order": 0.49, "charge": -0.64, "hydrogen_bonds_accepted": 0, "angle_from_the_leaving_atom": 90}, {"atoms": "Si6–F8", "group": "F", "length_ang": 1.688, "bond_order": 0.51, "charge": -0.65, "hydrogen_bonds_accepted": 0, "angle_from_the_leaving_atom": 90}, {"atoms": "Si6–F9", "group": "F", "length_ang": 1.636, "bond_order": 0.61, "charge": -0.59, "hydrogen_bonds_accepted": 0, "angle_from_the_leaving_atom": 118}, {"atoms": "Si6–O12", "group": "OH", "length_ang": 1.671, "bond_order": 0.71, "charge": -0.88, "hydrogen_bonds_accepted": 1, "angle_from_the_leaving_atom": 121}], "other_changing_bonds": [{"atoms": "N5–H19", "length_ang": 1.327, "bond_order": 0.4}, {"atoms": "O10–H19", "length_ang": 1.204, "bond_order": 0.44}]}, {"point": "intermediate 3", "what": "an adduct", "molecules": "Si₂H₆NO₄F₃ + 3 H₂O", "free_energy_at_25_C_kJ_per_mol": {"ωB97M-V": -15.1, "PBE0-D3(BJ)": -19.8, "r²SCAN-D4": -26.4, "LC-ωPBE-D3(BJ)": -17.7, "ωB97M-V in C-PCM": -12.5}, "energy_without_thermal_terms_by_ωB97M-V_kJ_per_mol": -83.8, "centre": "Si6", "centre's_charge": 2.02, "centre's_neighbours": [{"atoms": "Si6–N5", "group": "NH₂(Si), which leaves", "length_ang": 2.007, "bond_order": 0.42, "charge": -0.98, "hydrogen_bonds_accepted": 0}, {"atoms": "Si6–F7", "group": "F", "length_ang": 1.626, "bond_order": 0.6, "charge": -0.59, "hydrogen_bonds_accepted": 0, "angle_from_the_leaving_atom": 86}, {"atoms": "Si6–F8", "group": "F", "length_ang": 1.662, "bond_order": 0.56, "charge": -0.63, "hydrogen_bonds_accepted": 0, "angle_from_the_leaving_atom": 176}, {"atoms": "Si6–F9", "group": "F", "length_ang": 1.627, "bond_order": 0.6, "charge": -0.6, "hydrogen_bonds_accepted": 0, "angle_from_the_leaving_atom": 86}, {"atoms": "Si6–O11", "group": "OH", "length_ang": 1.645, "bond_order": 0.74, "charge": -0.89, "hydrogen_bonds_accepted": 1, "angle_from_the_leaving_atom": 92}]}, {"point": "held point 1", "what": "No lower saddle was found for this part, in which Si6–N5 breaks. In its place this is the structure relaxed with N5–Si6 held apart, from which DFT falls to the bonded side when it's let go.", "force_left_on_that_bond_eV_per_ang": 0.07, "free_energy_at_25_C_kJ_per_mol": {"ωB97M-V": -11.2, "PBE0-D3(BJ)": -14.9, "r²SCAN-D4": -21.5, "LC-ωPBE-D3(BJ)": -8.6, "ωB97M-V in C-PCM": -11.9}, "energy_without_thermal_terms_by_ωB97M-V_kJ_per_mol": -64.2, "centre": "Si6", "centre's_charge": 2.12, "centre's_neighbours": [{"atoms": "Si6–N5", "group": "NH₂(Si), which leaves", "length_ang": 3.418, "bond_order": 0.03, "charge": -1.06, "hydrogen_bonds_accepted": 0}, {"atoms": "Si6–F7", "group": "F", "length_ang": 1.59, "bond_order": 0.65, "charge": -0.57, "hydrogen_bonds_accepted": 0, "angle_from_the_leaving_atom": 73}, {"atoms": "Si6–F8", "group": "F", "length_ang": 1.591, "bond_order": 0.65, "charge": -0.57, "hydrogen_bonds_accepted": 0, "angle_from_the_leaving_atom": 174}, {"atoms": "Si6–F9", "group": "F", "length_ang": 1.588, "bond_order": 0.66, "charge": -0.57, "hydrogen_bonds_accepted": 0, "angle_from_the_leaving_atom": 70}, {"atoms": "Si6–O11", "group": "OH", "length_ang": 1.586, "bond_order": 0.85, "charge": -0.92, "hydrogen_bonds_accepted": 1, "angle_from_the_leaving_atom": 78}]}, {"point": "the products' complex", "molecules": "SiH₂O₂F₃⁻ + SiH₆NO₃⁺ + 2 H₂O", "free_energy_at_25_C_kJ_per_mol": {"ωB97M-V": -49.0, "PBE0-D3(BJ)": -53.2, "r²SCAN-D4": -62.3, "LC-ωPBE-D3(BJ)": -51.3, "ωB97M-V in C-PCM": -48.2}, "energy_without_thermal_terms_by_ωB97M-V_kJ_per_mol": -121.7, "centre": "Si6", "centre's_charge": 2.01, "centre's_neighbours": [{"atoms": "Si6–N5", "group": "NH₃(Si), which leaves", "length_ang": 4.672, "bond_order": 0, "charge": -0.82, "hydrogen_bonds_accepted": 0}, {"atoms": "Si6–F7", "group": "F", "length_ang": 1.638, "bond_order": 0.59, "charge": -0.6, "hydrogen_bonds_accepted": 0}, {"atoms": "Si6–F8", "group": "F", "length_ang": 1.706, "bond_order": 0.51, "charge": -0.65, "hydrogen_bonds_accepted": 0}, {"atoms": "Si6–F9", "group": "F", "length_ang": 1.702, "bond_order": 0.49, "charge": -0.62, "hydrogen_bonds_accepted": 1}, {"atoms": "Si6–O11", "group": "OH", "length_ang": 1.674, "bond_order": 0.68, "charge": -0.89, "hydrogen_bonds_accepted": 1}, {"atoms": "Si6–O13", "group": "OH", "length_ang": 1.677, "bond_order": 0.67, "charge": -0.87, "hydrogen_bonds_accepted": 1}]}], "barrier": {"at_25_C_kJ_per_mol": {"ωB97M-V": 17.9, "PBE0-D3(BJ)": 16.7, "r²SCAN-D4": 16.2, "LC-ωPBE-D3(BJ)": 20.0, "ωB97M-V in C-PCM": 25.9}, "range_over_the_methods_kJ_per_mol": 9.7, "that_range_as_percent_of_ωB97M-V's_barrier": 54, "by_ωB97M-V_it_runs": "from the separate reactants to saddle 1", "its_parts_by_ωB97M-V_kJ_per_mol": {"energy_in_a_vacuum": -8.9, "the_continuum": -25.0, "zero_point_energy": 7.1, "thermal_enthalpy": 0.7, "minus_T_times_entropy": 44.0}, "the_same_rise_by_the_structures'_B3LYP-D4_kJ_per_mol": 9.1}, "rates": [{"celsius": 25, "barrier_by_ωB97M-V_kJ_per_mol": 17.9, "log10_of_the_rate_per_second_in_pure_water": {"ωB97M-V": 9.7, "PBE0-D3(BJ)": 9.9, "r²SCAN-D4": 9.9, "LC-ωPBE-D3(BJ)": 9.3, "ωB97M-V in C-PCM": 8.3}}, {"celsius": 80, "barrier_by_ωB97M-V_kJ_per_mol": 27.4, "log10_of_the_rate_per_second_in_pure_water": {"ωB97M-V": 8.8, "PBE0-D3(BJ)": 9.1, "r²SCAN-D4": 9.2, "LC-ωPBE-D3(BJ)": 8.6, "ωB97M-V in C-PCM": 7.5}}, {"celsius": 160, "barrier_by_ωB97M-V_kJ_per_mol": 43.0, "log10_of_the_rate_per_second_in_pure_water": {"ωB97M-V": 7.8, "PBE0-D3(BJ)": 8.3, "r²SCAN-D4": 8.4, "LC-ωPBE-D3(BJ)": 7.9, "ωB97M-V in C-PCM": 6.7}}], "net_reaction": {"about": "That bond's reaction with the neutral reagent, between separate molecules in the continuum with no explicit water, each at 1 mol/L but for water, which is pure. Against eight measured equilibria, ωB97M-V's net reactions are 28 kJ/mol (109%) too favourable for the four in which HF replaces a borate's OH, and 6 (47%) off on average for the rest.", "smiles": "O + O[Si](O)(O)N[Si](F)(F)F >> N[Si](O)(O)O + O[Si](F)(F)F", "free_energy_at_25_C_kJ_per_mol": {"ωB97M-V": -31.3, "PBE0-D3(BJ)": -29.8, "r²SCAN-D4": -34.2, "LC-ωPBE-D3(BJ)": -28.2, "CCSD(T)": -32.3, "ωB97M-V in C-PCM": -35.0}, "energy_without_thermal_terms_by_ωB97M-V_kJ_per_mol": -13.3}, "other_saddles_or_held_points": {"about": "These are the structures' own B3LYP-D4 energies, with no thermal terms, above the reactants' complex. None is on the paths above.", "list": [{"between": ["the products' complex", "an adduct"], "is_a_saddle": true, "energy_kJ_per_mol": -10.1, "changing_bonds_ang": ["N–Si 3.02"]}, {"between": ["intermediate 3", "an adduct"], "is_a_saddle": true, "energy_kJ_per_mol": -10.0, "changing_bonds_ang": ["Si–O 2.61"]}, {"between": ["the reactants' complex", "intermediate 2"], "is_a_saddle": true, "energy_kJ_per_mol": 30.0, "changing_bonds_ang": ["Si–O 2.34"]}, {"between": ["intermediate 3", "intermediate 1"], "is_a_saddle": true, "energy_kJ_per_mol": 30.7, "changing_bonds_ang": ["N–H 1.38", "O–H 1.17", "O–H 1.03", "O–H 1.55"]}]}, "starts_in_the_search": 10712, "series": ["SiF₃ bound to N, in which what changes is the group that leaves", "MF₃–NHM(OH)₃, in which what changes is the element M", "SiF₃–NHSi(OH)₃ with each etchant"], "structures_ang": {"the separate cluster": ["O -2.214 -0.856 0.028", "Si -0.691 -0.526 0.511", "O -0.773 -0.375 2.138", "O 0.440 -1.610 0.039", "N -0.177 0.887 -0.328", "Si 1.222 1.124 -1.213", "F 1.352 0.213 -2.513", "F 2.561 0.841 -0.400", "F 1.304 2.630 -1.719", "H -2.801 -1.369 0.605", "H 0.039 -0.198 2.639", "H 0.555 -2.449 0.509", "H -0.816 1.686 -0.296"], "the reactants' complex": ["O 2.461 0.839 0.406", "Si 1.258 0.121 -0.419", "O -0.154 0.963 -0.404", "O 1.798 -0.030 -1.941", "N 0.846 -1.416 0.286", "Si -0.645 -1.961 0.794", "F -1.313 -1.086 1.948", "F -1.762 -2.005 -0.342", "F -0.536 -3.442 1.367", "O 1.676 1.365 2.931", "O -0.019 -1.037 -3.636", "O -1.930 0.569 -2.495", "O -0.855 2.057 1.960", "H 2.276 1.018 1.368", "H -0.457 1.403 0.433", "H 1.181 -0.448 -2.604", "H 1.616 -2.082 0.393", "H -2.719 0.107 -2.174", "H 1.623 0.574 3.489", "H -0.803 -0.537 -3.293", "H 0.742 1.606 2.737", "H -1.630 1.632 2.362", "H -1.395 0.752 -1.689", "H -1.049 3.009 1.975", "H -0.212 -1.969 -3.454"], "saddle 1": ["O 2.248 1.150 -0.580", "Si 1.358 0.214 -1.580", "O 0.081 0.995 -2.236", "O 2.319 -0.306 -2.796", "N 0.786 -1.159 -0.704", "Si 1.180 -1.809 0.778", "F 2.668 -1.429 1.203", "F 1.104 -3.399 0.815", "F 0.278 -1.335 2.007", "O -1.780 -2.579 -0.280", "O -2.910 -0.315 0.811", "O 0.742 2.130 1.488", "O -1.463 1.840 -0.149", "H 1.785 1.558 0.191", "H -0.567 1.361 -1.583", "H 2.663 0.342 -3.430", "H -0.075 -1.584 -1.068", "H 0.964 3.009 1.836", "H -1.929 -3.317 0.328", "H -2.402 0.470 0.495", "H -2.207 -1.800 0.152", "H -0.756 2.051 0.507", "H 0.731 1.545 2.263", "H -1.984 2.652 -0.246", "H -2.833 -0.288 1.777"], "intermediate 1": ["O 1.526 1.959 2.144", "Si 2.047 0.905 1.002", "O 3.671 0.742 1.155", "O 1.672 1.636 -0.441", "N 1.414 -0.673 1.132", "Si -0.232 -1.160 1.218", "F -0.961 -1.502 2.644", "F 0.133 -2.793 1.000", "F -0.751 0.455 1.348", "O -1.533 -3.383 -1.616", "O -1.254 -1.272 -0.174", "O -0.807 2.777 -0.960", "O -2.403 0.645 -1.292", "H 0.563 2.003 2.260", "H 4.239 1.496 0.938", "H 1.863 1.135 -1.250", "H 2.094 -1.428 1.050", "H -1.788 -3.156 -2.526", "H 0.094 2.422 -0.780", "H -0.713 -3.895 -1.706", "H -1.333 -2.119 -0.737", "H -3.248 0.852 -0.862", "H -0.707 3.340 -1.743", "H -1.747 -0.450 -0.614", "H -1.840 1.465 -1.190"], "saddle 2": ["O 1.450 2.064 1.996", "Si 2.042 1.002 0.894", "O 3.677 0.969 1.020", "O 1.734 1.697 -0.580", "N 1.398 -0.570 1.044", "Si -0.251 -1.076 1.151", "F -0.934 -1.435 2.602", "F 0.157 -2.710 0.942", "F -0.768 0.550 1.343", "O -1.567 -3.278 -1.760", "O -1.290 -1.157 -0.191", "O -0.737 2.748 -1.205", "O -2.375 0.754 -1.191", "H 0.498 1.961 2.163", "H 4.074 0.553 1.801", "H 1.960 1.183 -1.371", "H 2.071 -1.326 0.922", "H -2.073 -3.987 -1.332", "H -0.972 3.398 -0.525", "H -0.723 -3.693 -2.001", "H -1.349 -1.992 -0.738", "H -1.732 1.550 -1.203", "H 0.158 2.418 -0.951", "H -1.848 -0.173 -0.714", "H -2.601 0.551 -2.114"], "intermediate 2": ["O 1.079 -1.075 1.003", "Si -0.070 -0.342 1.932", "O -0.691 -1.516 2.902", "O 0.758 0.799 2.782", "N -1.428 0.262 1.098", "Si -1.581 1.458 -0.137", "F -1.916 3.023 0.237", "F -3.251 1.156 -0.315", "F 0.096 1.834 -0.025", "O 0.132 -2.490 -1.158", "O -1.330 1.130 -1.784", "O 0.624 -0.377 -2.491", "O 2.343 0.626 -0.809", "H 1.683 -0.512 0.469", "H -0.080 -2.019 3.461", "H 0.240 1.480 3.237", "H -2.296 -0.229 1.309", "H 0.478 -2.145 -0.299", "H 0.683 -3.259 -1.376", "H -2.139 0.888 -2.260", "H 1.775 1.378 -0.544", "H 1.406 -0.002 -1.971", "H -0.166 0.241 -2.260", "H 0.418 -1.284 -2.036", "H 3.234 0.976 -0.964"], "saddle 3": ["O -2.234 0.170 0.676", "Si -1.098 -0.109 1.802", "O -1.261 0.998 2.993", "O -1.207 -1.587 2.497", "N 0.513 -0.158 1.086", "Si 1.454 1.337 0.728", "F -0.004 2.232 0.703", "F 2.883 0.439 0.769", "F 1.973 2.243 1.986", "O 0.407 -1.532 -1.037", "O 2.200 -0.339 -2.557", "O 1.800 1.791 -0.843", "O -2.170 -1.174 -1.716", "H -2.248 -0.331 -0.175", "H -1.205 1.932 2.736", "H -2.023 -1.841 2.953", "H 1.109 -0.808 1.611", "H -0.508 -1.444 -1.415", "H 0.447 -0.852 -0.044", "H 1.920 -0.120 -3.459", "H 1.054 -1.143 -1.705", "H 2.158 0.510 -2.056", "H 1.143 2.382 -1.241", "H -2.376 -0.628 -2.492", "H -2.725 -1.966 -1.801"], "intermediate 3": ["O 1.014 2.349 2.395", "Si 0.577 1.217 1.308", "O -0.389 1.762 0.123", "O 1.948 0.521 0.848", "N -0.505 0.029 2.122", "Si -1.220 -1.576 1.150", "F 0.286 -2.177 1.279", "F -1.779 -2.969 0.438", "F -2.184 -1.775 2.446", "O 0.385 1.862 -2.367", "O -1.695 -0.651 -0.125", "O -0.240 -0.816 -2.500", "O 2.180 -1.058 -1.235", "H 0.352 2.950 2.767", "H -1.476 0.307 -0.106", "H 2.009 -0.104 0.062", "H -1.325 0.533 2.487", "H 2.326 -1.978 -0.966", "H -0.066 1.892 -0.825", "H -0.170 2.425 -2.928", "H -0.895 -0.912 -1.775", "H 0.137 0.935 -2.595", "H -0.555 -1.367 -3.233", "H 1.329 -1.065 -1.736", "H -0.044 -0.334 2.965"], "held point 1": ["O 0.998 2.781 2.071", "Si 0.687 1.296 1.431", "O -0.505 1.405 0.288", "O 2.080 0.743 0.791", "N 0.060 0.233 2.595", "Si -1.612 -2.103 0.744", "F -0.141 -2.667 0.962", "F -2.405 -3.273 0.014", "F -2.275 -1.973 2.180", "O 0.115 2.101 -2.186", "O -1.709 -0.811 -0.170", "O -0.149 -0.613 -2.585", "O 1.973 -1.306 -0.934", "H 1.358 3.471 1.492", "H -1.264 0.083 0.044", "H 2.042 -0.033 0.166", "H -0.811 0.453 3.076", "H 1.251 -1.111 -1.576", "H -0.290 1.782 -0.616", "H -0.552 2.620 -2.661", "H -0.881 -0.805 -1.967", "H 0.015 1.178 -2.519", "H -0.352 -1.098 -3.399", "H 1.671 -2.093 -0.455", "H 0.696 -0.262 3.216"], "the products' complex": ["O 0.664 -2.220 0.049", "Si 1.416 -1.457 1.239", "O 2.697 -2.360 1.661", "O 0.568 -1.029 2.537", "N 2.065 0.103 0.526", "Si -1.867 -0.018 -1.995", "F -3.366 -0.530 -2.412", "F -1.538 0.323 -3.634", "F -2.212 -0.390 -0.370", "O 0.122 2.126 0.428", "O -1.659 1.588 -1.569", "O -1.448 0.581 2.089", "O -0.613 -1.130 -1.941", "H 0.144 -1.773 -0.685", "H 3.122 -2.235 2.523", "H -0.241 -0.434 2.426", "H 2.809 0.511 1.109", "H -0.511 2.019 -0.325", "H 0.414 3.050 0.410", "H -0.113 -1.221 -2.766", "H -1.465 2.167 -2.321", "H -0.923 1.316 1.699", "H -1.870 0.187 1.298", "H 1.332 0.857 0.435", "H 2.474 -0.029 -0.409"]}, "run_times": ["search by a learned potential (OrbMol-v2) plus a model of solvation (25 atoms): 869 s on 32 vCPUs (AMD EPYC).", "convergence of saddles, with the descents to their ends, by B3LYP-D4 in C-PCM water, in PySCF, 8 runs (25 atoms): 402 to 966 s each on 8 vCPUs (AMD EPYC, Intel Xeon).", "relaxation of the lowest candidates by B3LYP-D4 in C-PCM water, in PySCF, 6 runs (25 atoms): 44 to 516 s each on 8 vCPUs (AMD EPYC, Intel Xeon).", "vibrations by B3LYP-D4 in C-PCM water, in PySCF, 10 runs (13 to 25 atoms): 171 to 1,196 s each on 16 vCPUs (AMD EPYC, Intel Xeon).", "def2-TZVPD single points in PySCF, in four functionals in SMD water, and in ωB97M-V also in C-PCM and a vacuum, 18 runs (3 to 25 atoms): 18 to 1,790 s each on 4 vCPUs (AMD EPYC).", "search by a learned potential (OrbMol-v2) plus a model of solvation, 2 runs (12 to 13 atoms): 114 to 287 s each on 16 vCPUs (AMD EPYC).", "relaxation of the lowest candidates by B3LYP-D4 in C-PCM water, in PySCF, 5 runs (3 to 13 atoms): 16 to 199 s each on 4 vCPUs (AMD EPYC).", "vibrations by B3LYP-D4 in C-PCM water, in PySCF, 4 runs (3 to 12 atoms): 7 to 235 s each on 4 vCPUs (AMD EPYC, Intel Xeon).", "search by a learned potential (OrbMol-v2) plus a model of solvation, 3 runs (3 to 10 atoms): 10 to 237 s each on 4 vCPUs (AMD EPYC)."]}